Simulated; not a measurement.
{"material": "amorphous Al₀.₉Hf₀.₁O₁.₃₃N₀.₁₅ on GaN", "family": "amorphous insulators on GaN and silicon carbide", "design": {"channel": "GaN", "host": "Al", "guest": "Hf", "share": 0.1, "nitrogen": 0.1}, "what": "one cell of amorphous Al₀.₉Hf₀.₁O₁.₃₃N₀.₁₅", "formula": "Al45Hf5N7O67", "method": "Quenched from the melt with the learned potential PET-MAD, which also gave the vibrations, and relaxed with its cell in r²SCAN (our DFT code). The gap with vibrations is from one snapshot, so its difference from the gap at rest is noisy. A gap is at Γ. It passes over one filled level for every 20 anions, and up to as many empty ones that are spread over fewer than ten atoms. The optical permittivity is from r²SCAN in VASP.", "check_against_measurements": {"summary": "Barriers for holes were compared with 18 photoemission values from three groups, mostly of simple oxides on GaN. A change of insulator within one group's values was 0.63 eV off, against 1.03 eV for predicting no change, but among the metal oxides alone it was hardly better than predicting no change. Barriers for electrons failed the same check (1.6 eV off, no better than no change), and oxynitrides, the interface's own dipole and the other properties are unchecked.", "properties": {"barrier for holes": {"bar": "missed, with an error in a change of 0.63 eV, where 0.5 was allowed and predicting no change gives 1.03", "least_change_taken_as_resolved": "0.65 eV"}}, "failed": {"barrier for electrons": "an error in a change of 1.63 eV, against a bar of 0.50 and 1.60 for predicting no change"}}, "known_limit": "Against 12 measured cases on GaN and SiC, ten of this method's conduction edges were within about 0.8 eV, as often high as low. MgO's was about 3 eV too low, and that of an oxide of Al and Ti 1.5 eV too high. So a change in the barrier for electrons between insulators was no better than predicting none.", "caveats": ["By our own rule, a cell is partly crystallised if its cations' strongest Bragg peak is over half a perfect crystal's. Glassy ones have 0.15 to 0.4 of it, and some lie between.", "The hybrid's gaps of these glasses can miss those of real films by about 2 eV either way. Silica's is 9.9 eV against a measured 8.9 (Afanas'ev and Stesmans, 2000), and MgO's barriers on GaN are 2.3 eV for holes and 0.1 for electrons, against a measured 1.2 and 2.8 (Supardan and colleagues, 2019)."], "quench_ps": 15.3, "partly_crystallised": false, "gap_ev": {"r2scan": 4.457, "hse06": 5.491, "dielectric_dependent_pbe0": 6.95, "dielectric_dependent_pbe0_with_vibrations": 6.667}, "cations": {"Al": {"anions_around": 4.378, "median_bond_angstrom": 1.807}, "Hf": {"anions_around": 6.6, "median_bond_angstrom": 2.143}}, "largest_force_left_ev_angstrom": 0.04, "structure_from_learned_potential": {"lattice_angstrom": [[11.196, 0.0, 0.0], [0.0, 11.196, 0.0], [0.0, 0.0, 11.196]], "sites_fractional": [["O", 0.357, 0.4196, 0.7035], ["O", 0.3911, 0.5071, 0.3718], ["Hf", 0.4617, 0.3739, 0.0146], ["O", 0.9828, 0.3132, 0.386], ["Al", 0.8542, 0.121, 0.2035], ["O", 0.841, 0.289, 0.1961], ["O", 0.2909, 0.4579, 0.9333], ["Al", 0.6849, 0.2938, 0.5743], ["Al", 0.8444, 0.6433, 0.1978], ["O", 0.0808, 0.0098, 0.734], ["O", 0.8532, 0.1037, 0.3794], ["O", 0.5476, 0.4656, 0.8756], ["Al", 0.8937, 0.3643, 0.7051], ["Al", 0.119, 0.7273, 0.6655], ["O", 0.0384, 0.914, 0.4011], ["Al", 0.4606, 0.8878, 0.0513], ["O", 0.2642, 0.1247, 0.6394], ["Hf", 0.9564, 0.6531, 0.9333], ["O", 0.4572, 0.8505, 0.6691], ["Al", 0.1975, 0.8853, 0.9363], ["O", 0.5343, 0.4977, 0.126], ["O", 0.044, 0.1321, 0.5522], ["O", 0.463, 0.9202, 0.2205], ["Al", 0.7017, 0.0587, 0.3951], ["O", 0.4719, 0.7632, 0.4462], ["O", 0.0227, 0.1593, 0.1953], ["Al", 0.3643, 0.4283, 0.5292], ["O", 0.4787, 0.0853, 0.6842], ["N", 0.3166, 0.8086, 0.0302], ["N", 0.5935, 0.8502, 0.9376], ["O", 0.9043, 0.9212, 0.6061], ["Al", 0.7185, 0.7576, 0.9969], ["Al", 0.9272, 0.2012, 0.4749], ["O", 0.4572, 0.1595, 0.2729], ["O", 0.8949, 0.9638, 0.1774], ["O", 0.9976, 0.4944, 0.8607], ["Al", 0.1425, 0.0838, 0.1273], ["Al", 0.7061, 0.4829, 0.8824], ["O", 0.4722, 0.5382, 0.5753], ["O", 0.3381, 0.3866, 0.1522], ["Al", 0.6121, 0.6103, 0.2059], ["O", 0.8564, 0.9825, 0.8565], ["Al", 0.3867, 0.5309, 0.2124], ["Hf", 0.0592, 0.4713, 0.4309], ["O", 0.2969, 0.0, 0.8664], ["O", 0.2328, 0.172, 0.038], ["Al", 0.73, 0.4743, 0.3696], ["O", 0.1086, 0.4356, 0.2585], ["Al", 0.5557, 0.1185, 0.1542], ["O", 0.6145, 0.6323, 0.7165], ["Al", 0.5516, 0.7718, 0.7769], ["O", 0.8664, 0.8135, 0.9937], ["Al", 0.7264, 0.5674, 0.6304], ["Al", 1.0, 0.3144, 0.2147], ["O", 0.6324, 0.189, 0.4664], ["O", 0.0675, 0.3577, 0.0569], ["O", 0.7613, 0.6226, 0.9261], ["N", 0.6645, 0.9299, 0.4815], ["O", 0.2299, 0.0189, 0.2365], ["Al", 0.5102, 0.9011, 0.5208], ["Al", 0.1225, 0.1594, 0.6919], ["O", 0.752, 0.5105, 0.2055], ["O", 0.9998, 0.4356, 0.6139], ["O", 0.7831, 0.4694, 0.7422], ["O", 0.9505, 0.5994, 0.0985], ["Al", 0.3648, 0.0312, 0.3055], ["Al", 0.3999, 0.1392, 0.5576], ["O", 0.8373, 0.257, 0.5968], ["N", 0.418, 0.2427, 0.8837], ["O", 0.5838, 0.2619, 0.0936], ["Al", 0.759, 0.8569, 0.5859], ["Hf", 0.3051, 0.9465, 0.6915], ["O", 0.7969, 0.6961, 0.5659], ["Al", 0.9606, 0.8673, 0.2729], ["Al", 0.036, 0.349, 0.904], ["Al", 0.6952, 0.966, 0.8487], ["N", 0.0673, 0.666, 0.4932], ["O", 0.9099, 0.2696, 0.8363], ["O", 0.7043, 0.446, 0.5256], ["O", 0.1722, 0.8632, 0.5739], ["Hf", 0.2712, 0.6469, 0.9008], ["O", 0.7459, 0.3638, 0.9812], ["O", 0.6336, 0.3583, 0.3067], ["Al", 0.2078, 0.7445, 0.1484], ["Al", 0.4949, 0.6096, 0.4405], ["O", 0.08, 0.9732, 0.0122], ["Al", 0.9068, 0.6753, 0.4539], ["Al", 0.7069, 0.3601, 0.1502], ["O", 0.1194, 0.7275, 0.9785], ["O", 0.1812, 0.594, 0.7346], ["O", 0.271, 0.7679, 0.3091], ["Al", 0.1404, 0.7858, 0.3962], ["O", 0.6001, 0.3045, 0.699], ["N", 0.392, 0.0035, 0.4664], ["O", 0.0766, 0.774, 0.23], ["O", 0.4193, 0.2836, 0.4861], ["O", 0.2071, 0.4319, 0.5306], ["O", 0.4268, 0.6634, 0.8194], ["O", 0.4715, 0.0483, 0.0382], ["O", 0.8664, 0.7479, 0.3194], ["Al", 0.5386, 0.1912, 0.7819], ["Al", 0.4815, 0.5306, 0.7382], ["Al", 0.3496, 0.1156, 0.959], ["O", 0.6852, 0.0825, 0.2349], ["Al", 0.0461, 0.9712, 0.5467], ["O", 0.4664, 0.674, 0.219], ["O", 0.6871, 0.8641, 0.7275], ["O", 0.2524, 0.5895, 0.1279], ["O", 0.6316, 0.5997, 0.3665], ["N", 0.1434, 0.3046, 0.7777], ["O", 0.8825, 0.5302, 0.3945], ["O", 0.8382, 0.115, 0.0357], ["Al", 0.4216, 0.7952, 0.3025], ["Al", 0.9545, 0.9156, 0.7573], ["O", 0.2235, 0.8063, 0.7895], ["O", 0.9919, 0.7622, 0.7645], ["Al", 0.528, 0.2616, 0.369], ["Al", 0.9146, 0.9677, 0.0162], ["Al", 0.7871, 0.2146, 0.9273], ["Al", 0.1903, 0.4387, 0.1184], ["Al", 0.2993, 0.3362, 0.8226], ["Al", 0.1453, 0.4487, 0.6804], ["O", 0.6669, 0.1252, 0.8569], ["O", 0.7059, 0.7198, 0.147]]}, "structure_after_r2scan": {"lattice_angstrom": [[11.367, -0.17, 0.092], [-0.17, 11.198, -0.22], [0.092, -0.22, 11.013]], "sites_fractional": [["O", 0.3535, 0.4193, 0.7063], ["O", 0.3929, 0.5093, 0.3741], ["Hf", 0.4652, 0.3699, 0.0204], ["O", 0.9869, 0.3135, 0.3832], ["Al", 0.8553, 0.1221, 0.2039], ["O", 0.8441, 0.2909, 0.1933], ["O", 0.2795, 0.4562, 0.9391], ["Al", 0.6909, 0.2972, 0.5794], ["Al", 0.8426, 0.6433, 0.1933], ["O", 0.0751, 0.0084, 0.7276], ["O", 0.8511, 0.1091, 0.378], ["O", 0.544, 0.4666, 0.8792], ["Al", 0.9002, 0.3775, 0.7141], ["Al", 0.1186, 0.7236, 0.6631], ["O", 0.0403, 0.9182, 0.401], ["Al", 0.4585, 0.8864, 0.05], ["O", 0.2626, 0.1224, 0.6393], ["Hf", 0.9525, 0.6494, 0.9282], ["O", 0.4554, 0.8536, 0.6774], ["Al", 0.1942, 0.8804, 0.9349], ["O", 0.5329, 0.5019, 0.129], ["O", 0.0421, 0.1355, 0.5516], ["O", 0.4606, 0.9202, 0.2186], ["Al", 0.7019, 0.0612, 0.3942], ["O", 0.4744, 0.7667, 0.4565], ["O", 0.0221, 0.1612, 0.1911], ["Al", 0.3647, 0.4288, 0.5255], ["O", 0.477, 0.0838, 0.6774], ["N", 0.3127, 0.8098, 0.0268], ["N", 0.5955, 0.8472, 0.9417], ["O", 0.9025, 0.9169, 0.6031], ["Al", 0.7176, 0.7556, 0.9986], ["Al", 0.9297, 0.2062, 0.4767], ["O", 0.4592, 0.1594, 0.2729], ["O", 0.8966, 0.9627, 0.1792], ["O", 0.984, 0.4829, 0.8505], ["Al", 0.1422, 0.0854, 0.1276], ["Al", 0.7012, 0.4772, 0.8816], ["O", 0.4709, 0.5389, 0.5785], ["O", 0.3381, 0.3887, 0.152], ["Al", 0.6124, 0.6142, 0.2118], ["O", 0.8541, 0.9758, 0.8558], ["Al", 0.387, 0.5355, 0.2147], ["Hf", 0.0619, 0.4734, 0.4309], ["O", 0.2922, 0.9983, 0.8659], ["O", 0.2331, 0.174, 0.0391], ["Al", 0.7292, 0.4766, 0.3709], ["O", 0.1131, 0.4386, 0.2553], ["Al", 0.5572, 0.1176, 0.1522], ["O", 0.6134, 0.6322, 0.7213], ["Al", 0.5485, 0.7713, 0.7785], ["O", 0.8667, 0.8096, 0.9918], ["Al", 0.7249, 0.5701, 0.6322], ["Al", 0.0026, 0.3171, 0.2112], ["O", 0.6332, 0.1913, 0.4681], ["O", 0.0675, 0.3584, 0.0534], ["O", 0.7584, 0.6177, 0.9295], ["N", 0.6658, 0.9341, 0.4819], ["O", 0.2307, 0.0242, 0.2341], ["Al", 0.5139, 0.9111, 0.5308], ["Al", 0.1216, 0.1588, 0.6907], ["O", 0.7493, 0.512, 0.2044], ["O", 0.0076, 0.4342, 0.6126], ["O", 0.7812, 0.4732, 0.7397], ["O", 0.9489, 0.5983, 0.0933], ["Al", 0.3641, 0.0316, 0.3027], ["Al", 0.3969, 0.1392, 0.5562], ["O", 0.8402, 0.267, 0.5976], ["N", 0.4163, 0.2408, 0.8817], ["O", 0.584, 0.2609, 0.0925], ["Al", 0.757, 0.8571, 0.5805], ["Hf", 0.3038, 0.9446, 0.6881], ["O", 0.7951, 0.6968, 0.5647], ["Al", 0.9659, 0.8679, 0.2703], ["Al", 0.0333, 0.3453, 0.9012], ["Al", 0.6954, 0.962, 0.8514], ["N", 0.0669, 0.6675, 0.4921], ["O", 0.9084, 0.2641, 0.8336], ["O", 0.6977, 0.4465, 0.5265], ["O", 0.1714, 0.864, 0.5675], ["Hf", 0.2674, 0.6435, 0.8988], ["O", 0.7433, 0.3603, 0.9775], ["O", 0.6362, 0.3569, 0.3051], ["Al", 0.2165, 0.7472, 0.1548], ["Al", 0.4963, 0.6139, 0.446], ["O", 0.0783, 0.9711, 0.009], ["Al", 0.909, 0.6738, 0.4542], ["Al", 0.7124, 0.3574, 0.1495], ["O", 0.117, 0.7206, 0.9695], ["O", 0.1779, 0.5917, 0.7338], ["O", 0.2739, 0.7752, 0.3149], ["Al", 0.1414, 0.7931, 0.4007], ["O", 0.6079, 0.3014, 0.7086], ["N", 0.395, 0.999, 0.4632], ["O", 0.083, 0.7781, 0.2274], ["O", 0.4206, 0.2831, 0.488], ["O", 0.2105, 0.4321, 0.5246], ["O", 0.4239, 0.6633, 0.8214], ["O", 0.4681, 0.0473, 0.0355], ["O", 0.8737, 0.7458, 0.3193], ["Al", 0.5409, 0.1862, 0.7827], ["Al", 0.4805, 0.5295, 0.7421], ["Al", 0.3485, 0.1146, 0.9606], ["O", 0.6841, 0.0833, 0.2319], ["Al", 0.0444, 0.9743, 0.5503], ["O", 0.4698, 0.679, 0.2284], ["O", 0.682, 0.8633, 0.7236], ["O", 0.2574, 0.5928, 0.1321], ["O", 0.6327, 0.6013, 0.3725], ["N", 0.1438, 0.3038, 0.7766], ["O", 0.8825, 0.5258, 0.397], ["O", 0.837, 0.1114, 0.0346], ["Al", 0.4243, 0.8029, 0.3147], ["Al", 0.9516, 0.9094, 0.7546], ["O", 0.2205, 0.8049, 0.7815], ["O", 0.9905, 0.7588, 0.7604], ["Al", 0.5331, 0.2612, 0.3726], ["Al", 0.9143, 0.966, 0.0155], ["Al", 0.7883, 0.2095, 0.9255], ["Al", 0.1961, 0.439, 0.1099], ["Al", 0.2978, 0.333, 0.8253], ["Al", 0.1513, 0.443, 0.6775], ["O", 0.6656, 0.1191, 0.8569], ["O", 0.7086, 0.7212, 0.1513]]}, "run_times": ["r²SCAN and HSE06 on the channel's crystal in our DFT code (4 atoms): 11 s on 16 vCPUs (Intel Xeon).", "melt, quench and vibrations of the glass with PET-MAD, 6 runs (124 atoms): 1,663 to 3,257 s each on 4 vCPUs (AMD EPYC, Intel Xeon).", "r²SCAN relaxation of the glass in our DFT code, 6 runs (124 atoms): 115 to 425 s each on 16 vCPUs (AMD EPYC, Intel Xeon).", "levels of the glass in our DFT code, once with HSE06 and twice with dielectric-dependent PBE0, 6 runs (124 atoms): 215 to 1,347 s each on 16 vCPUs (AMD EPYC, Intel Xeon).", "melt and quench of the insulator on the channel with PET-MAD, 10 runs (303 atoms): 1,576 to 2,410 s each on 16 vCPUs (AMD EPYC).", "r²SCAN relaxation of the stack in our DFT code, 10 runs (393 atoms): 357 to 1,080 s each on 16 vCPUs (AMD EPYC, Intel Xeon)."]}